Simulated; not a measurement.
{"formula": "Ca2VN3", "space_group": "Cmce", "property": "band gap under pressure", "method": {"name": "r²SCAN, from cells of slightly less and more volume with the shape and atoms relaxed, at 0 K", "program": "dft", "known_error": "In our tests of r²SCAN on nine mostly stiff crystals without moments, the gap's dE/d ln V was on average 1.0 eV from the measured one and its dE/dP 7 meV per GPa, though a soft crystal's error per GPa can be many times that."}, "notes": ["The remaining notes are on the crystal's structure and ground state.", "The gap in r²SCAN is typically 20 to 30% too narrow, by our tests."], "caution": "Some of these results are doubtful; see the notes after them.", "values": {"gap_slope_with_pressure_meV_per_GPa": 6.3, "gap_slope_with_log_volume_eV": -0.63, "least_direct_gap_slope_with_log_volume_eV": -0.63, "hydrostatic_bulk_modulus_GPa": 99.9}, "structure": {"cell": {"a": 5.542, "b": 10.52, "c": 11.567}, "sites": [["Ca", "8f", 0, 0.045, 0.1469], ["Ca", "8f", 0, 0.1364, 0.5775], ["V", "8f", 0, 0.2496, 0.8392], ["N", "8e", 0.25, 0.3038, 0.25], ["N", "8f", 0, 0.084, 0.3648], ["N", "8f", 0, 0.1581, 0.966]], "relaxed_in": "r²SCAN", "starting_structure": "a guess, made by putting other elements into another crystal's structure, and relaxing or resizing it with learned potentials"}, "ground_state": {"method": "r²SCAN", "program": "dft", "energy_above_hull_meV_per_atom": 9, "band_gap_eV": 1.74, "magnetic_order": "none"}, "notes_on_the_results": {"notes": ["With 2% less and more volume (steps of 0.02 in ln V), and the shape and atoms relaxed, the pressure changes by +2.08 and −1.92 GPa, which is a bulk modulus of 99.9 GPa. Each 1% of volume changes a by 0.45%, b by 0.28% and c by 0.26%.", "The r²SCAN gap changes by +12 meV when squeezed and by −13 meV when stretched, so dE/d ln V is −0.63 eV and dE/dP is 6.3 meV per GPa.", "The gap stays direct, so the least direct gap has nearly the same slope.", "A small strain leads to a lower energy, so the structure may be unstable, and these results are for it with its symmetry kept.", "A slope of under 1 eV in the volume is within the method's error, so even its sign is unsure.", "The remaining notes are on the crystal's structure and ground state.", "The crystal lies 9 meV per atom above another structure of this formula, a measured one (COD 8100807) in space group C2/c."]}, "run_times": {"this_property": ["r²SCAN relaxation in a fixed cell, 6 runs (24 atoms, 120 k-points): from 14 s (3 steps) to 30 s (5 steps) on 16 vCPUs (AMD EPYC), summing to 2.1 min.", "r²SCAN single point with band energies, 3 runs (24 atoms, bands at 54 k-points): from 10 s (30 k-points) to 13 s (32 k-points) on 16 vCPUs (AMD EPYC), summing to 33 s.", "Together these used 43 vCPU-minutes."]}}